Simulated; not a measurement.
{"material": "amorphous Ta₇₃Y₂₇ oxide", "family": "amorphous high-κ oxides", "design": {"base": "Ta", "second": "Y", "second_percent": 27, "third": null, "third_percent": 0, "fourth": null, "fourth_percent": 0, "nitrogen": 0}, "nominal_atomic_percent": {"O": 69.04, "Ta": 22.6, "Y": 8.36}, "method": "One cell of this glass, which learned potentials quenched from the melt and DFT then relaxed. One cell's values scatter about the glass's. Springs kept the hot anions from pairing. So fast a quench leaves more disorder than a real glass has, and the composition may really crystallise or unmix. VASP then calculated the cells in r²SCAN+rVV10 at one k-point, without spin. A cell counts as relaxed if no force is over 0.15 eV/Å. A learned potential proposes how the ions follow a strain or a field, and directions in which it slides are pinned. That can leave one cell's modulus a fifth too high. The moduli are Voigt's averages, an upper bound. Neighbours are counted within 1.32 times the cation's usual distance to its three nearest anions, and their means are over the cations. The mean bond length averages each kind of bond's median. The formation energy is from the elements' crystals and molecules, whose runs had their own cutoff and k-meshes, with no correction. The electrons' responses are plain r²SCAN's. The spectrum is of independent electrons on a finer mesh, with the empty bands raised by HSE06's shift. Tauc's line is fitted where α is 30,000 to 200,000 per cm, and no gap is given where it ends well below the cells' lowest transitions. The index is at 633 nm, from ε∞ in a finite field, with that spectrum's dispersion.", "check_against_measurements": {"summary": "Against measurements on dense films and bulk glasses of oxides and oxynitrides, this method's mean error, and its root-mean-square error in a change, were: density 1% low and 5% (45 cases); Young's modulus 18% low and 21% (29 cases); index 1% high and 3% (34 cases); dielectric constant κ 3% low and 37% (76 cases); Tauc gap 13% low and 23% (31 cases, and 1 with no value). Over amorphous materials of all sorts, they were 1% high and 2% for 50 bond lengths, and 1% high and 13% for 53 coordination numbers. No formation energy or thermal conductivity was compared.", "properties": {"density": {"bar": "met", "least_change_taken_as_resolved": "12%"}, "Young's modulus": {"bar": "missed, with an error in a change of 21% (23% among films), against a bar of 11% and 64% for predicting no change", "least_change_taken_as_resolved": "26%"}, "refractive index": {"bar": "missed, with an error in a change of 4.1% among films, against a bar of 3.5% and 19% for predicting no change", "least_change_taken_as_resolved": "7%"}, "dielectric constant κ": {"bar": "missed, with an error in a change of 37% (45% among films), against a bar of 15% and 90% for predicting no change", "least_change_taken_as_resolved": "57%"}, "Tauc gap": {"bar": "missed, with an error in a change of 23%, against a bar of 9% and 39% for predicting no change", "least_change_taken_as_resolved": "26%"}, "mean bond length": {"bar": "missed, with an error in a change of 2.7% among films, against a bar of 2% and 22% for predicting no change", "least_change_taken_as_resolved": "4%"}, "mean coordination number": {"bar": "missed, with an error in a change of 13% (15% among films), against a bar of 10% and 69% for predicting no change", "least_change_taken_as_resolved": "17%"}}}, "atoms_in_the_cell": {"O": 67, "Ta": 22, "Y": 8}, "density_g_per_cm3": 7.216, "youngs_modulus_gpa": 106.547, "mean_coordination": 5.933, "mean_bond_length_angstrom": 2.071, "formation_energy_ev_per_atom": -3.257, "static_dielectric_constant": 17.817, "refractive_index": 2.07, "tauc_gap_ev": 4.806, "bulk_modulus_gpa": 97.298, "shear_modulus_gpa": 40.436, "electronic_dielectric_constant": 4.126, "hse06_gap_between_levels_at_gamma_ev": 4.951, "failures": [], "structure_from_the_learned_potential": {"cubic_cell_side_angstrom": 11.034, "positions_angstrom": {"O": [[8.933, 7.628, 10.474], [4.631, 3.889, 2.7], [1.658, 3.874, 1.108], [3.912, 0.781, 8.724], [7.465, 9.763, 7.561], [10.838, 1.427, 1.044], [5.349, 0.073, 6.07], [7.214, 4.971, 2.758], [2.992, 0.394, 4.728], [4.248, 8.478, 5.504], [4.508, 9.608, 7.873], [8.707, 7.284, 2.586], [3.011, 1.923, 2.228], [4.542, 4.302, 5.528], [11.017, 9.876, 0.068], [6.934, 2.366, 10.186], [9.839, 9.308, 8.81], [0.576, 1.236, 3.379], [7.368, 1.615, 7.021], [4.021, 9.341, 3.107], [6.802, 6.055, 10.451], [6.725, 8.451, 5.094], [3.338, 4.594, 8.679], [10.409, 10.301, 3.751], [6.965, 9.883, 11.026], [8.951, 4.96, 0.444], [1.353, 2.765, 9.001], [4.839, 0.038, 1.125], [0.265, 8.623, 2.084], [0.894, 4.509, 7.03], [7.582, 1.414, 1.671], [10.838, 1.577, 6.917], [8.899, 0.295, 10.036], [10.079, 9.934, 6.308], [1.265, 3.685, 3.917], [6.897, 5.397, 5.756], [5.282, 3.157, 8.079], [1.121, 7.338, 10.225], [9.858, 3.509, 2.275], [2.182, 9.975, 6.717], [2.476, 7.439, 1.676], [8.056, 0.181, 4.693], [9.286, 5.19, 4.369], [0.832, 7.658, 7.265], [6.081, 7.288, 7.683], [9.377, 4.026, 6.727], [9.067, 6.726, 7.863], [4.086, 5.191, 0.446], [5.474, 0.722, 3.501], [1.274, 8.677, 4.592], [2.944, 2.022, 6.855], [10.394, 4.946, 9.215], [9.369, 7.49, 5.569], [0.055, 5.976, 2.617], [4.581, 7.853, 10.177], [5.099, 6.39, 3.995], [6.784, 9.488, 2.909], [2.241, 6.487, 4.601], [2.696, 9.738, 10.538], [9.044, 10.151, 1.57], [5.667, 7.534, 1.824], [7.519, 4.766, 8.49], [9.212, 2.534, 8.909], [3.075, 6.481, 7.018], [3.811, 2.562, 10.621], [1.938, 10.511, 2.019], [6.786, 2.957, 4.555]], "Ta": [[1.24, 7.292, 3.07], [1.528, 8.658, 0.361], [6.009, 8.893, 6.873], [3.578, 0.214, 2.939], [8.709, 5.881, 9.798], [6.638, 1.178, 5.081], [7.111, 2.913, 8.484], [10.735, 3.23, 7.882], [2.479, 7.986, 5.966], [8.699, 5.631, 6.059], [5.286, 6.636, 0.265], [0.556, 2.892, 2.426], [5.794, 4.562, 4.016], [9.04, 5.507, 2.453], [9.059, 9.616, 10.731], [3.632, 0.175, 6.875], [11.034, 10.773, 2.044], [10.103, 8.297, 7.246], [3.229, 2.701, 8.759], [3.48, 3.492, 1.165], [5.396, 8.209, 3.644], [6.659, 10.879, 1.628]], "Y": [[5.134, 5.367, 7.393], [9.077, 0.303, 7.81], [2.4, 4.439, 5.497], [1.504, 5.882, 8.679], [0.668, 0.086, 5.293], [4.71, 10.081, 10.065], [8.927, 2.383, 0.288], [8.708, 9.037, 3.982]]}}, "structure_relaxed_by_dft": {"cubic_cell_side_angstrom": 10.987, "positions_angstrom": {"O": [[8.844, 7.593, 10.441], [4.634, 3.814, 2.67], [1.652, 3.899, 1.061], [3.934, 0.776, 8.648], [7.49, 9.699, 7.504], [10.791, 1.425, 1.04], [5.365, 0.022, 6.006], [7.191, 4.957, 2.741], [3.007, 0.388, 4.708], [4.243, 8.444, 5.488], [4.509, 9.562, 7.834], [8.688, 7.258, 2.533], [2.88, 1.928, 2.218], [4.536, 4.243, 5.515], [10.929, 9.857, 0.088], [6.872, 2.351, 10.157], [9.787, 9.26, 8.827], [0.567, 1.22, 3.375], [7.345, 1.569, 6.987], [3.982, 9.303, 3.099], [6.729, 6.03, 10.389], [6.715, 8.351, 5.071], [3.351, 4.572, 8.652], [10.387, 10.231, 3.78], [6.906, 9.855, 0.043], [8.888, 4.931, 0.433], [1.357, 2.766, 8.974], [4.778, 0.073, 1.139], [0.253, 8.593, 2.082], [0.87, 4.531, 7.008], [7.556, 1.457, 1.702], [10.801, 1.585, 6.905], [8.823, 0.302, 10.019], [10.075, 9.912, 6.323], [1.263, 3.69, 3.904], [6.863, 5.383, 5.692], [5.252, 3.103, 8.021], [1.081, 7.354, 10.159], [9.849, 3.505, 2.256], [2.18, 9.909, 6.705], [2.494, 7.451, 1.621], [8.058, 0.175, 4.618], [9.271, 5.171, 4.346], [0.841, 7.618, 7.238], [6.088, 7.243, 7.677], [9.321, 3.99, 6.706], [9.031, 6.687, 7.851], [4.029, 5.18, 0.431], [5.464, 0.718, 3.461], [1.307, 8.646, 4.552], [2.914, 2.01, 6.808], [10.343, 4.9, 9.197], [9.345, 7.469, 5.568], [0.067, 5.954, 2.57], [4.509, 7.858, 10.129], [5.036, 6.334, 3.96], [6.743, 9.443, 2.917], [2.227, 6.444, 4.58], [2.644, 9.786, 10.428], [8.984, 10.132, 1.617], [5.643, 7.51, 1.816], [7.455, 4.743, 8.434], [9.151, 2.517, 8.876], [3.086, 6.423, 6.98], [3.823, 2.511, 10.569], [1.929, 10.45, 1.965], [6.792, 2.94, 4.54]], "Ta": [[1.262, 7.267, 3.033], [1.521, 8.681, 0.34], [6.006, 8.84, 6.84], [3.552, 0.21, 2.885], [8.629, 5.856, 9.741], [6.654, 1.166, 5.066], [7.087, 2.876, 8.451], [10.7, 3.244, 7.881], [2.458, 7.938, 5.949], [8.665, 5.604, 6.029], [5.22, 6.632, 0.259], [0.608, 2.876, 2.399], [5.774, 4.528, 3.997], [9.023, 5.469, 2.422], [8.971, 9.572, 10.717], [3.633, 0.155, 6.801], [10.965, 10.732, 2.062], [10.064, 8.271, 7.245], [3.243, 2.671, 8.706], [3.471, 3.468, 1.139], [5.359, 8.16, 3.645], [6.616, 10.884, 1.694]], "Y": [[5.132, 5.33, 7.372], [9.072, 0.306, 7.809], [2.4, 4.403, 5.505], [1.523, 5.856, 8.683], [0.677, 0.109, 5.296], [4.682, 10.081, 10.025], [8.893, 2.398, 0.3], [8.681, 8.969, 3.938]]}}, "run_times": ["melt and quench on the learned potential PET-MAD-S 1.6 (with VASP's single points, to correct its pressure), 6 runs (97 to 103 atoms): 7,877 to 10,330 s each on 4 vCPUs (AMD EPYC).", "r²SCAN+rVV10 relaxation in VASP, 6 runs (97 to 103 atoms): 446 to 1,609 s each on 16 vCPUs (AMD EPYC, Intel Xeon).", "r²SCAN response to a field in VASP, 4 runs (97 to 103 atoms): 1,902 to 3,123 s each on 16 vCPUs (AMD EPYC).", "r²SCAN+rVV10 force constants in VASP, 4 runs (97 to 103 atoms): 515 to 903 s each on 16 vCPUs (AMD EPYC).", "r²SCAN+rVV10 elastic constants in VASP, 5 runs (97 to 103 atoms): 842 to 2,065 s each on 16 vCPUs (AMD EPYC, Intel Xeon).", "HSE06 levels in VASP, 4 runs (97 to 103 atoms): 240 to 441 s each on 16 vCPUs (AMD EPYC, Intel Xeon).", "r²SCAN optical spectrum in VASP, 4 runs (97 to 103 atoms): 572 to 1,312 s each on 16 vCPUs (AMD EPYC, Intel Xeon).", "r²SCAN+rVV10 elastic constants in VASP, with no result: 1,283 s on 16 vCPUs (AMD EPYC)."]}